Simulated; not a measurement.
{"formula": "Sc3AlN2", "space_group": "P6_3/mmc", "property": "band gap", "method": {"name": "HSE06, without phonons or spin–orbit coupling", "program": "dft", "known_error": "In our tests HSE06 closed several narrow gaps, of up to 0.3 eV, and an optical one of 0.75 eV. A zero can also be false where the real crystal has a lower symmetry."}, "notes": ["The calculation keeps the crystal's symmetry, so it could miss a gap that needs orbitals or charges to order, or atoms to pair."], "structure": {"cell": {"a": 3.196, "c": 19.712}, "sites": [["Sc", "2a", 0, 0, 0], ["Sc", "4f", "1/3", "2/3", 0.1271], ["Al", "2b", 0, 0, 0.25], ["N", "4f", "1/3", "2/3", 0.5678]], "relaxed_in": "r²SCAN", "starting_structure": "a calculated one from the Open Quantum Materials Database"}, "values": {"band_gap_eV": 0.0}, "ground_state": {"method": "r²SCAN", "program": "dft", "energy_above_hull_meV_per_atom": 59, "band_gap_eV": 0.0, "magnetic_order": "none"}, "run_times": {"this_property": ["HSE06 single point with band energies (12 atoms, 162 k-points, bands at 7 k-points): 2.6 min on 16 vCPUs (AMD EPYC)."]}}